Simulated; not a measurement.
{"formula": "Zr4Mo2In3C3", "space_group": "C2/c", "property": "orbital make-up of the electronic states", "method": {"name": "r²SCAN, with Löwdin's projections of the states", "program": "our DFT code", "known_error": "In our tests on 61 crystals, our DFT code and VASP agreed within 0.05 eV on a centre and 1 point on a share nine times in ten, but another choice of orbitals often changes a share by 10 to 60% of itself, and typically moves a centre by 0.1 eV, or by 0.3 for an early metal's d and 0.7 for a metal's p."}, "notes": ["Our DFT code projects the states on free atoms' orbitals, made orthogonal by Löwdin's method, and our own script averages over energy, so counts and shares are approximate.", "A shell's centre is the mean energy of the middle 80% of its filled states, over all its element's atoms, and its marks are the means around their 10% and 90% points. Its count includes its share of the bonds, so a formally empty shell has one too.", "Energies are from the Fermi level, and states are counted down to −17 eV. A shell may have gaps between its marks, so its centre is a mean and needn't be a level. Weight in a distant band can pull a mark far out, and the centre too.", "Densities of states are of both spins, and are converged to about 5%, except beside narrow peaks and in dips. Those at the Fermi level are averaged over about 0.1 eV, so beside a steep edge they take in its tail.", "The rest of the states lies in shells that aren't named, such as most elements' outer s, or in no orbital, as between the atoms. Most metals' empty p shells aren't projected on, so their neighbours' counts and shares take in part of that weight.", "These states are calculated without spin–orbit coupling, which would split In 5p."], "values": {"filled_shells": {"Zr 4d": {"electrons_per_atom": 3.0, "centre_eV": -2.92, "lower_mark_eV": null, "upper_mark_eV": -0.7}, "Mo 4d": {"electrons_per_atom": 5.1, "centre_eV": -2.98, "lower_mark_eV": -6.7, "upper_mark_eV": -0.7}, "In 5s": {"electrons_per_atom": 1.1, "centre_eV": -5.84, "lower_mark_eV": -8.5, "upper_mark_eV": -2.6}, "In 5p": {"electrons_per_atom": 2.2, "centre_eV": -3.02, "lower_mark_eV": null, "upper_mark_eV": -1.2}, "C 2p": {"electrons_per_atom": 3.2, "centre_eV": -4.25, "lower_mark_eV": -5.4, "upper_mark_eV": -2.7}}, "states_at_the_fermi_level_per_eV_per_atom": 0.35, "mean_states_per_eV_per_atom_in_ranges_from_the_fermi_level": {"−1.5 to 0 eV": 0.39, "−0.3 to 0 eV": 0.27, "0 to 0.3 eV": 0.42, "0 to 1.5 eV": 0.54}, "shares_at_the_fermi_level_percent": {"Zr 4d": 46, "Mo 4d": 35, "In 5p": 10, "C 2p": 5, "In 5s": 1, "the rest": 4}, "states_at_the_fermi_level_per_eV_per_atom_of_its_element": {"Zr 4d": 0.48, "Mo 4d": 0.74, "In 5s": 0.013, "In 5p": 0.14, "C 2p": 0.065}}, "structure": {"cell": {"a": 9.754, "b": 5.648, "c": 14.958, "beta": 102.65}, "sites": [["Zr", "8f", 0.1123, 0.0797, 0.0881], ["Zr", "8f", 0.2189, 0.0866, 0.4119], ["Mo", "8f", 0.0626, 0.4127, 0.9256], ["In", "4e", 0, 0.889, 0.25], ["In", "8f", 0.1534, 0.4307, 0.2487], ["C", "4c", 0.25, 0.25, 0], ["C", "8f", 0.0809, 0.2569, 0.5]], "relaxed_in": "r²SCAN", "starting_structure": "a calculated one from the Open Quantum Materials Database"}, "ground_state": {"method": "r²SCAN", "program": "our DFT code", "energy_above_hull_meV_per_atom": 42, "magnetic_order": "none"}, "notes_on_the_results": {"notes": ["Part of Zr 4d lies far down, among the s bands, which pull its lower mark down to −7.7 eV, so that isn't given as a value.", "Part of In 5p lies far down, among the s bands, which pull its lower mark down to −7.1 eV, so that isn't given as a value.", "Within 1.5 eV of the Fermi level the density of states, per eV and atom and averaged over about 0.1 eV, is highest (0.71) at +1.40 eV. Within 1.5 eV of the Fermi level it is lowest (0.23) at −0.25 eV."]}, "run_times": {"this_property": ["Our DFT code, r²SCAN single point with density of states (24 atoms, 8×8×8 k-mesh, 14×14×14 k-mesh for the density of states): 11 min on 16 vCPUs (Intel Xeon)."]}}